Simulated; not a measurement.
{"formula": "KZn4(BO3)3", "space_group": "P2/c", "property": "an insulator's quasiparticle gap, as photoemission measures it", "method": {"name": "a repeat of G₀W₀, starting from the crystal as relaxed in r²SCAN", "program": "VASP 6.6.1", "settings": {"start": "r²SCAN"}, "as_run": ["G₀W₀ was repeated only on a coarser k-mesh and with the smaller bases, with no estimate of the repeat's own error. The corrections for finer meshes and for the largest basis are our DFT code's in both results, and are unchecked."], "by_quantity": ["band gap, least direct gap: G₀W₀ from r²SCAN"], "the_first_calculation_in_general": "One step of many-body perturbation theory corrects a starting functional's band edges for screened exchange and correlation. Excitons, phonons and spin–orbit coupling, which usually lower absorption edges, are left out. Started from r²SCAN it averaged 0.1 eV above 24 simple solids' measured gaps, and started from HSE06 0.3, scattering by 0.2. From r²SCAN, shallow filled d levels left gaps too narrow, by 1.4 eV in CuCl and 0.5 in ZnO, probably partly because our basis is incomplete. Our DFT code calculates the quasiparticle levels. Our own scripts extrapolate them in plane waves and k-points, interpolate the corrections onto the crystal's denser bands, and for heavy atoms may estimate spin–orbit coupling from its effect in r²SCAN."}, "caution": "Some of these results are doubtful; see the notes after them.", "values": {"band_gap_by_G₀W₀_from_r²SCAN_in_eV": 5.91, "least_direct_gap_by_G₀W₀_from_r²SCAN_in_eV": 5.95, "excess_of_the_least_direct_gap_over_the_band_gap_by_G₀W₀_from_r²SCAN_in_eV": 0.04}, "structure": {"cell": {"a": 6.891, "b": 4.99, "c": 12.508, "beta": 92.81}, "sites": [["K", "2e", 0, 0.2012, 0.25], ["Zn", "4g", 0.208, 0.337, 0.5601], ["Zn", "4g", 0.4881, 0.1515, 0.1231], ["B", "2f", 0.5, 0.6557, 0.25], ["B", "4g", 0.1868, 0.1507, 0.9502], ["O", "2f", 0.5, 0.3793, 0.25], ["O", "4g", 0.039, 0.2497, 0.8882], ["O", "4g", 0.2576, 0.1091, 0.4337], ["O", "4g", 0.2742, 0.2943, 0.0347], ["O", "4g", 0.4072, 0.2066, 0.6674]], "relaxed_in": "r²SCAN", "starting_structure": "a measured one from the Crystallography Open Database"}, "notes_on_the_results": {"notes": ["VASP repeated G₀W₀ from r²SCAN on the ground state's structure, with its own PAW files, on 2 k-points. A band edge lies off that mesh, so the two codes are taken to differ there as they do on it. VASP also repeated the runs that extrapolate the basis, up to a cutoff of 165 eV in the screening, on a coarse mesh. The corrections for finer meshes and higher cutoffs are our DFT code's.", "Band gap by G₀W₀: 5.91 eV with VASP's runs in place of those of our DFT code, against 5.93 from our DFT code alone. The least direct gap is 5.95 eV, against 5.97.", "G₀W₀ was repeated only on a coarser k-mesh and with the smaller bases, with no estimate of the repeat's own error. The corrections for finer meshes and for the largest basis are our DFT code's in both results, and are unchecked."]}, "run_times": {"this_calculation": ["VASP, G₀W₀@r²SCAN quasiparticle energies with their ground state, 2 runs (34 atoms, 2 k-points): 12 min (1,200 bands, 105 eV screening cutoff) and 18 min (1,120 bands, 100 eV screening cutoff) on 16 vCPUs.", "VASP, G₀W₀@r²SCAN quasiparticle energies with their ground state (34 atoms, 2 k-points, 2,220 bands, 165 eV screening cutoff): 74 min on 60 vCPUs (Intel Xeon).", "Together these used 82 vCPU-hours."]}}